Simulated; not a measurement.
{"formula": "MnCuZnGa", "space_group": "Pmmm", "property": "magnetic moments under pressure", "method": {"name": "r²SCAN, from cells of slightly less and more volume with the shape and atoms relaxed, at 0 K", "program": "dft", "known_error": "In our tests of r²SCAN on three strongly magnetic metals, the net moment's fall with pressure was within 12% of the measured one in two of them, but three times too small in YFe₂, and in 29 crystals whose d ln m/d ln V was 1 or more, another meta-GGA found no magnetic order in half, and typically differed by a factor of two in the rest."}, "notes": ["The remaining notes are on the crystal's structure and ground state.", "r²SCAN can give a metal moments that are too large, or that the real one lacks, and can choose the wrong order."], "values": {"log_moment_slope_with_log_volume": 0.79, "hydrostatic_bulk_modulus_GPa": 109}, "structure": {"cell": {"a": 3.697, "b": 3.756, "c": 3.865}, "sites": [["Mn", "1a", 0, 0, 0], ["Cu", "1g", 0, 0.5, 0.5], ["Zn", "1d", 0.5, 0, 0.5], ["Ga", "1f", 0.5, 0.5, 0]], "relaxed_in": "r²SCAN", "starting_structure": "a calculated one from the Alexandria database"}, "ground_state": {"method": "r²SCAN", "program": "dft", "energy_above_hull_meV_per_atom": 32, "magnetic_order": "antiferromagnetic"}, "notes_on_the_results": {"notes": ["With 2% less and more volume (steps of 0.02 in ln V), and the shape and atoms relaxed, in the same magnetic order, the pressure changes by +2.28 and −2.07 GPa, which is a bulk modulus of 109 GPa. Each 1% of volume changes a by 0.37%, b by 0.31% and c by 0.32%.", "The integral of the spin density's size, which is 0.99 μB per atom, changes by −1.60% when squeezed and by +1.56% when stretched, so d ln m/d ln V is 0.79."]}, "run_times": {"this_property": ["r²SCAN relaxation in a fixed cell, 8 runs (8 atoms, 800 k-points, spin-polarised, 1 step): 11 to 32 s each on 16 vCPUs, summing to 2.7 min."]}}